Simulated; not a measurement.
{"formula": "BiSc6S3", "space_group": "P2_1/m", "property": "orbital make-up of the electronic states", "method": {"name": "r²SCAN, with Löwdin's projections of the states", "program": "our DFT code", "known_error": "In our tests on 61 crystals, our DFT code and VASP agreed within 0.05 eV on a centre and 1 point on a share nine times in ten, but another choice of orbitals often changes a share by 10 to 60% of itself, and typically moves a centre by 0.1 eV, or by 0.3 for an early metal's d and 0.7 for a metal's p."}, "notes": ["Our DFT code projects the states on free atoms' orbitals, made orthogonal by Löwdin's method, and our own script averages over energy, so counts and shares are approximate.", "A shell's centre is the mean energy of the middle 80% of its filled states, over all its element's atoms, and its marks are the means around their 10% and 90% points. Its count includes its share of the bonds, so a formally empty shell has one too.", "Energies are from the Fermi level, and states are counted down to −17 eV. A shell may have gaps between its marks, so its centre is a mean and needn't be a level. Weight in a distant band can pull a mark far out, and the centre too.", "Densities of states are of both spins, and are converged to about 5%, except beside narrow peaks and in dips. Those at the Fermi level are averaged over about 0.1 eV, so beside a steep edge they take in its tail.", "The rest of the states lies in shells that aren't named, such as most elements' outer s, or in no orbital, as between the atoms. Most metals' empty p shells aren't projected on, so their neighbours' counts and shares take in part of that weight.", "The d shell of Sc is wide enough to take in part of the neighbours' states, so its weight in the filled states and at the Fermi level can be too high.", "These states are calculated without spin–orbit coupling, which would split Bi 6p."], "caution": "The crystal's structure or ground state is in some doubt; see the notes after the results.", "values": {"filled_shells": {"Bi 6s": {"electrons_per_atom": 1.7, "centre_eV": -11.44, "lower_mark_eV": -12.0, "upper_mark_eV": -9.6}, "Bi 6p": {"electrons_per_atom": 3.9, "centre_eV": -3.08, "lower_mark_eV": -4.5, "upper_mark_eV": -1.7}, "Sc 3d": {"electrons_per_atom": 2.0, "centre_eV": -2.16, "lower_mark_eV": -7.5, "upper_mark_eV": -0.3}, "S 3p": {"electrons_per_atom": 4.7, "centre_eV": -5.59, "lower_mark_eV": -6.6, "upper_mark_eV": -4.6}}, "states_at_the_fermi_level_per_eV_per_atom": 0.54, "mean_states_per_eV_per_atom_in_ranges_from_the_fermi_level": {"−1.5 to 0 eV": 0.64, "−0.3 to 0 eV": 0.52, "0 to 0.3 eV": 0.71, "0 to 1.5 eV": 0.85}, "shares_at_the_fermi_level_percent": {"Sc 3d": 83, "Bi 6p": 4, "S 3p": 2, "the rest": 10}, "states_at_the_fermi_level_per_eV_per_atom_of_its_element": {"Bi 6s": 0.015, "Bi 6p": 0.23, "Sc 3d": 0.74, "S 3p": 0.039}}, "structure": {"cell": {"a": 9.925, "b": 3.634, "c": 11.786, "beta": 101.63}, "sites": [["Bi", "2e", 0.0562, 0.25, 0.185], ["Sc", "2e", 0.1919, 0.25, 0.9556], ["Sc", "2e", 0.3792, 0.25, 0.5093], ["Sc", "2e", 0.534, 0.25, 0.1179], ["Sc", "2e", 0.6727, 0.25, 0.7357], ["Sc", "2e", 0.7932, 0.25, 0.2938], ["Sc", "2e", 0.9123, 0.25, 0.5976], ["S", "2e", 0.15, 0.25, 0.5576], ["S", "2e", 0.5184, 0.25, 0.3357], ["S", "2e", 0.6439, 0.25, 0.9428]], "relaxed_in": "r²SCAN", "starting_structure": "a calculated one from the Alexandria database"}, "ground_state": {"method": "r²SCAN", "program": "our DFT code", "energy_above_hull_meV_per_atom": 91, "magnetic_order": "antiferromagnetic", "kind_of_order_is_decided_in_this_method": false}, "notes_on_the_results": {"notes": ["Within 1.5 eV of the Fermi level the density of states, per eV and atom and averaged over about 0.1 eV, is highest (1.21) at the upper end of that range. Within 1.5 eV of the Fermi level it is lowest (0.18) at the lower end of that range.", "The remaining notes are on the crystal's structure and ground state.", "The crystal's relaxation moved far from the starting structure.", "The magnetic order is undecided, since the lowest states are too close to rank with confidence. Only some starts reach its moments, and DFT often gives such a metal moments that the real one lacks, so this one's may not be real."]}, "run_times": {"this_property": ["Our DFT code, r²SCAN single point with density of states (20 atoms, 120 k-points, 756-point k-mesh for the density of states, spin-polarised): 7.8 min on 16 vCPUs (AMD EPYC)."]}}